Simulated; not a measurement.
{"formula": "Cs2Cu2PaS4", "space_group": "C2/m", "property": "band gap", "method": {"name": "HSE06, without phonons or spin–orbit coupling", "program": "dft", "known_error": "We have no test on such magnets, and in our tests on four magnetic dioxides of actinides HSE06 missed the measured gap by 0.3 eV on average."}, "notes": ["Whether the gap is direct is judged in the zone of the magnetic cell, which is twice as large as the crystal's primitive cell and folds its bands.", "HSE06 with spin–orbit coupling isn't set up here for magnets.", "Spin–orbit coupling, which is left out, splits a partly filled f shell, and may change this gap markedly.", "The remaining notes are on the crystal's structure and ground state.", "Few compounds of Pa have been made, so a missing competing phase is likelier than usual.", "A partly filled 5f shell has several states in r²SCAN, and a calculation can end in one that is up to 0.1 eV per atom above the lowest, with another gap and another ranking of the magnetic orders.", "r²SCAN puts the filled 5f levels of protactinium too high and the empty ones too low, so the real gap may be much wider than r²SCAN's.", "The ground state's two gaps alone don't show whether spin–orbit coupling has inverted the bands.", "r²SCAN+rVV10 can choose the wrong magnetic order, or give one to a crystal that really has none."], "caution": "Some of these results are doubtful; see the notes after them.", "values": {"band_gap_eV": 1.41, "gap_type": "indirect", "least_direct_gap_eV": 1.52, "band_gap_with_spin_orbit_eV": null, "sizes_of_the_largest_moments_within_atomic_spheres_μB": {"Pa": 0.91}}, "structure": {"cell": {"a": 14.501, "b": 3.926, "c": 8.135, "beta": 108.2}, "sites": [["Cs", "4i", 0.1393, 0, 0.5575], ["Cu", "4i", 0.3215, 0, 0.0197], ["Pa", "2a", 0, 0, 0], ["S", "4i", 0.1951, 0, 0.1497], ["S", "4i", 0.4755, 0, 0.221]], "relaxed_in": "r²SCAN+rVV10", "starting_structure": "a calculated one from the Alexandria database"}, "ground_state": {"method": "r²SCAN+rVV10", "program": "dft", "energy_above_hull_meV_per_atom": 0, "band_gap_eV": 0.18, "band_gap_with_spin_orbit_eV": 0.1, "magnetic_order": "antiferromagnetic"}, "notes_on_the_results": {"notes": ["HSE06's state is the lower of two that were found with the d or f orbitals filled differently, by 7 meV per atom.", "The remaining notes are on the crystal's structure and ground state.", "The ground state's moments on protactinium are the spins alone, without the orbital moments that spin–orbit coupling brings. The real moments on protactinium, and their order, may be quite different, or they may vanish."]}, "run_times": {"this_property": ["HSE06 single point with band energies (18 atoms, 24 k-points, bands at 5 k-points, spin-polarised): 16 min on 16 vCPUs (Intel Xeon).", "HSE06 single point with band energies, 2 runs (18 atoms, 24 k-points, spin-polarised): 6.3 min (bands at 5 k-points) and 10 min (bands at 7 k-points) on 32 vCPUs (Intel Xeon).", "PBEsol+U single point, 2 runs (18 atoms, 12 k-points, spin-polarised): 28 to 96 s each on 4 vCPUs (Intel Xeon).", "PBEsol+U search for the lowest filling of the orbitals (18 atoms, 12 k-points, spin-polarised, light settings): 39 s on 4 vCPUs (Intel Xeon).", "Together these used 13 vCPU-hours."]}}